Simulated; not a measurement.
{"formula": "RhPd2PtSn2", "space_group": "Pmc2_1", "property": "Bader charges", "method": {"name": "r²SCAN, with Bader's analysis of the density", "program": "our DFT code", "known_error": "In our tests on over 100 crystals, our DFT code's and VASP's mean charges of an element differed by 0.01 e in the median, and by about 0.3 e at most, in perchlorates, where our DFT code's match a calculation with all the electrons."}, "notes": ["Sites are numbered by element in the order of the structure's list, and are given only where an element's atoms differ by 0.05 e or more.", "A Bader charge is not an oxidation state: in a salt it's usually smaller, and in an alloy it also counts how the atoms share the space.", "Our own script averages the atoms' charges, and gives any maximum of the density on a bond between two like atoms of a non-metal or metalloid to those atoms.", "Electrons between the atoms, as in an electride, count as an atom's unless the density has a maximum there.", "The values leave out spin–orbit coupling."], "structure": {"cell": {"a": 4.203, "b": 8.221, "c": 5.779}, "sites": [["Rh", "2a", 0, 0.0437, 0], ["Pd", "2a", 0, 0.3164, 0.3943], ["Pd", "2b", 0.5, 0.4608, 0.1172], ["Pt", "2b", 0.5, 0.1833, 0.7086], ["Sn", "2a", 0, 0.3553, 0.8588], ["Sn", "2b", 0.5, 0.137, 0.2523]], "relaxed_in": "r²SCAN", "starting_structure": "a calculated one from the Alexandria database"}, "values": {"mean_charges_e": {"Rh": -0.35, "Pd": -0.33, "Pt": -0.77, "Sn": 0.89}, "charges_of_unlike_sites_e": {"Sn1": 0.86, "Sn2": 0.92}, "mean_basin_volumes_Å3": {"Rh": 16.8, "Pd": 16.8, "Pt": 19.3, "Sn": 15.1}}, "ground_state": {"method": "r²SCAN", "program": "our DFT code", "energy_above_hull_meV_per_atom": 17, "magnetic_order": "none"}, "run_times": {"this_property": ["Our DFT code, r²SCAN single point with Bader charges (12 atoms, 420 k-points): 81 s on 4 vCPUs (AMD EPYC)."]}}